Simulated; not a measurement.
{"formula": "Ti2TaPt3", "space_group": "Imma", "property": "relaxed structure and formation energy", "method": {"name": "r²SCAN", "program": "dft", "known_error": "On alloys and other crystals with few anions or none in our tests, it missed measured formation enthalpies by 0.05 eV per atom and volumes by 1.5% on average. Its competing phases and elements may have used any of our builds. Put on one zero, their energies agreed within 0.13 meV per atom in nine of ten, but about one magnetic run in fifty ended in another state."}, "notes": ["A learned potential took the relaxation's first steps, and DFT finished it. No distortion of lower symmetry was looked for, except any that an order of spins or orbitals brings, so the crystal may be unstable against one.", "The values with spin–orbit coupling rest on a further run, with no atom moved and the spins started along c. All the others leave it out.", "The hull is built from a list of measured and predicted phases of these elements, in the same method. Most of those were relaxed by a learned potential and then loosely by DFT, which in a few left the potential's cell as it was.", "In our tests the cohesive energies of 22 transition metals missed by 0.4 eV per atom on average, and a compound carries its elements' errors in proportion.", "The states at the Fermi level are averaged over about 0.1 eV.", "A label such as Ti1 counts that element's sites, in the structure's order.", "The formation energy is relative to ω-Ti (lower in r²SCAN than its usual form), bcc Ta and fcc Pt.", "Our list of phases has no other structure of this formula, so none was compared.", "r²SCAN can give a metal moments that are too large, or that the real one lacks, and can choose the wrong order."], "caution": "Some of these results are doubtful; see the notes after them.", "structure": {"cell": {"a": 3.974, "b": 7.929, "c": 11.888}, "sites": [["Ti", "4e", 0, 0.25, 0.1659], ["Ti", "4e", 0, 0.25, 0.5025], ["Ta", "4e", 0, 0.25, 0.8313], ["Pt", "4a", 0, 0, 0], ["Pt", "8h", 0, 0.0047, 0.3339]], "relaxed_in": "r²SCAN", "before_relaxation": {"source": "a calculated one from the Alexandria database", "space_group": "Imma", "cell": {"a": 3.987, "b": 7.962, "c": 11.972}, "sites": [["Ti", "4e", 0, 0.25, 0.1657], ["Ti", "4e", 0, 0.25, 0.5024], ["Ta", "4e", 0, 0.25, 0.8319], ["Pt", "4a", 0, 0, 0], ["Pt", "8h", 0, 0.0052, 0.3339]]}}, "values": {"formation_energy_eV_per_atom": -0.878, "energy_above_hull_meV_per_atom": 22, "cohesive_energy_eV_per_atom": 6.61, "band_gap_eV": 0.0, "states_at_fermi_level_per_eV_per_atom": 0.62, "unenhanced_sommerfeld_coefficient_mJ_per_K2_per_mol_of_atoms": 1.47, "density_g_per_cm3": 15.28, "volume_Å3_per_atom": 15.61, "magnetic_order": "ferromagnetic", "kind_of_order_is_decided_in_this_method": false, "net_moment_μB_per_formula_unit": 1.11, "formation_energy_with_spin_orbit_eV_per_atom": -0.873, "band_gap_with_spin_orbit_eV": 0.0, "states_at_fermi_level_with_spin_orbit_per_eV_per_atom": 0.62, "dimensions_of_bonding": 3, "is_polar": false, "nearest_neighbours_Å": {"Ta–Ta": 2.77, "Ti–Pt": 2.78}, "neighbours": {"Ti1": "8 Pt (4 at 2.78, 2 at 2.79 and 2 at 2.80 Å) and 4 Ti at 2.82 Å [cuboctahedron]", "Ti2": "8 Pt (2 at 2.79, 2 at 2.80 and 4 at 2.81 Å), 2 Ta at 2.80 Å and 2 Ti at 2.82 Å [cuboctahedron]", "Ta": "2 Ta at 2.77 Å, 2 Ti at 2.80 Å and 8 Pt (4 at 2.82 and 4 at 2.83 Å) [cuboctahedron]", "Pt1": "6 Ti (2 at 2.80 and 4 at 2.81 Å), 4 Pt at 2.80 Å and 2 Ta at 2.82 Å [cuboctahedron]", "Pt2": "5 Ti (2 at 2.78, 2 at 2.79 and 1 at 2.80 Å), 4 Pt (2 at 2.80 and 2 at 2.82 Å) and 3 Ta (1 at 2.82 and 2 at 2.83 Å) [cuboctahedron]"}, "lowest_mixture_of_other_formulas": [{"formula": "TiPt", "space_group": "P2_1/m", "share_of_atoms": 0.667, "formation_energy_eV_per_atom": -1.005, "structure_is_by_analogy": true}, {"formula": "TaPt", "space_group": "P4/mmm", "share_of_atoms": 0.333, "formation_energy_eV_per_atom": -0.69, "structure_is_by_analogy": true}], "energy_above_that_mixture_meV_per_atom": 22}, "notes_on_the_results": {"notes": ["The magnetic order is undecided, since the lowest states are too close to rank with confidence."]}, "run_times": {"relaxation_and_ground_state": ["The learned potential PET-MAD, first guess at the structure, which DFT may not use (12 atoms): 12 s on 4 vCPUs (AMD EPYC).", "r²SCAN single point, 7 runs (12 atoms): from 15 s (48 k-points, spin-polarised) to 58 s (189 k-points, spin-polarised, light settings) on 4 vCPUs (AMD EPYC), summing to 4.2 min.", "r²SCAN single point, 17 runs (spin-polarised): from 9 s (12 atoms, 300 k-points, light settings) to 2.2 min (24 atoms, 144 k-points, light settings) on 16 vCPUs, summing to 13 min.", "r²SCAN relaxation, 2 runs (12 atoms, spin-polarised): 28 s (540 k-points, 3 steps) and 30 s (288 k-points, 5 steps) on 16 vCPUs (AMD EPYC).", "r²SCAN single point, 3 runs (spin-polarised, light settings): from 2.4 min (12 atoms, 189 k-points) to 4.1 min (24 atoms, 160 k-points) on 16 vCPUs, summing to 9.4 min.", "r²SCAN single point with band energies (12 atoms, 540 k-points, bands at 193 k-points, spin-polarised): 37 s on 16 vCPUs (AMD EPYC).", "r²SCAN single point with density of states (12 atoms, 128 k-points, 1,024-point k-mesh for the density of states, spin-polarised): 22 s on 16 vCPUs (Intel Xeon).", "r²SCAN+SOC single point with density of states (12 atoms, 128 k-points, 1,024-point k-mesh for the density of states): 68 s on 16 vCPUs (AMD EPYC).", "Together these used 7.0 vCPU-hours."]}}